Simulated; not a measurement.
{"formula": "C14H13BrO4", "space_group": "P-1", "property": "relaxed structure and formation energy", "method": {"name": "r²SCAN+rVV10", "program": "dft", "known_error": "On molecular and organic crystals with hydrogen in our tests, none with a Hubbard U, it put 14 formation energies 0.1 eV per atom below their measured enthalpies, and made volumes 5% too small, on average. Its competing phases and elements may have used any of our builds. Put on one zero, their energies agreed within 0.13 meV per atom in nine of ten, but about one magnetic run in fifty ended in another state."}, "notes": ["The hull is built from a list of measured and predicted phases of these elements, in the same method. Most of those were relaxed by a learned potential and then loosely by DFT, which in a few left the potential's cell as it was.", "The formation energy leaves out zero-point energy, which matters with so much hydrogen.", "The cohesive energy is relative to free atoms, and not to free molecules.", "An organic compound can lie far above the hull and still keep, since its bonds change only over high barriers.", "The groups are judged by their atoms' distances, and leave out bonds to metals.", "A label such as C1 counts that element's sites, in the structure's order.", "The formation energy is relative to graphite, H₂ molecules, O₂ molecules and solid Br₂.", "Our list of phases has no other structure of this formula, so none was compared.", "In a crystal of molecules, the gap in r²SCAN+rVV10 was typically 35 to 45% narrower than by G₀W₀ in our tests."], "structure": {"cell": {"a": 7.776, "b": 7.864, "c": 11.927, "alpha": 81.09, "beta": 77.59, "gamma": 61.87}, "sites": [["C", "2i", 0.0243, 0.4111, 0.1373], ["C", "2i", 0.2106, 0.398, 0.1622], ["C", "2i", 0.2094, 0.5029, 0.2557], ["C", "2i", 0.2114, 0.4925, 0.3676], ["C", "2i", 0.2234, 0.5926, 0.142], ["C", "2i", 0.2248, 0.6337, 0.4266], ["C", "2i", 0.2365, 0.5992, 0.5441], ["C", "2i", 0.2282, 0.8026, 0.3701], ["C", "2i", 0.2548, 0.7268, 0.6034], ["C", "2i", 0.2473, 0.9307, 0.4281], ["C", "2i", 0.2614, 0.8904, 0.5443], ["C", "2i", 0.2639, 0.9318, 0.9329], ["C", "2i", 0.3214, 0.3961, 0.8421], ["C", "2i", 0.3923, 0.2123, 0.1347], ["H", "2i", 0.0923, 0.7145, 0.1159], ["H", "2i", 0.148, 0.8921, 0.9317], ["H", "2i", 0.2035, 0.3701, 0.4207], ["H", "2i", 0.2319, 0.4704, 0.5893], ["H", "2i", 0.2147, 0.8364, 0.2798], ["H", "2i", 0.2649, 0.6999, 0.6941], ["H", "2i", 0.2512, 0.0595, 0.383], ["H", "2i", 0.2544, 0.0507, 0.8701], ["H", "2i", 0.2581, 0.9712, 1.0177], ["H", "2i", 0.323, 0.5256, 0.8624], ["H", "2i", 0.3449, 0.2916, 0.9159], ["H", "2i", 0.3632, 0.5856, 0.0968], ["H", "2i", 0.4332, 0.3296, 0.7688], ["O", "2i", 0.0178, 0.3093, 0.0736], ["O", "2i", 0.1349, 0.4432, 0.81], ["O", "2i", 0.3938, 0.056, 0.1483], ["O", "2i", 0.4469, 0.7605, 0.9029], ["Br", "2i", 0.288, 0.0637, 0.6255]], "relaxed_in": "r²SCAN+rVV10", "before_relaxation": {"source": "a measured one from the Crystallography Open Database", "space_group": "P-1", "cell": {"a": 7.928, "b": 7.997, "c": 12.261, "alpha": 83.53, "beta": 78.84, "gamma": 62.41}, "sites": [["C", "2i", 0.0289, 0.4073, 0.1419], ["C", "2i", 0.2123, 0.3971, 0.1632], ["C", "2i", 0.215, 0.5032, 0.2542], ["C", "2i", 0.2183, 0.4978, 0.3611], ["C", "2i", 0.2255, 0.5877, 0.1452], ["C", "2i", 0.2332, 0.6379, 0.4205], ["C", "2i", 0.2358, 0.6152, 0.5341], ["C", "2i", 0.2393, 0.7988, 0.368], ["C", "2i", 0.2496, 0.7453, 0.5924], ["C", "2i", 0.2546, 0.9287, 0.4252], ["C", "2i", 0.2573, 0.9006, 0.5378], ["C", "2i", 0.2771, 0.9262, 0.9281], ["C", "2i", 0.3086, 0.4078, 0.8337], ["C", "2i", 0.389, 0.2148, 0.1358], ["H", "2i", 0.116, 0.684, 0.12], ["H", "2i", 0.1719, 0.8953, 0.9355], ["H", "2i", 0.223, 0.392, 0.401], ["H", "2i", 0.2281, 0.5106, 0.5716], ["H", "2i", 0.2328, 0.8194, 0.2924], ["H", "2i", 0.2536, 0.7271, 0.6683], ["H", "2i", 0.2629, 0.0335, 0.3884], ["H", "2i", 0.2672, 0.017, 0.8682], ["H", "2i", 0.2725, 0.9784, 0.996], ["H", "2i", 0.3145, 0.5233, 0.8405], ["H", "2i", 0.325, 0.3374, 0.903], ["H", "2i", 0.348, 0.572, 0.112], ["H", "2i", 0.4093, 0.3344, 0.7761], ["O", "2i", 0.0192, 0.3057, 0.0811], ["O", "2i", 0.1238, 0.45, 0.8061], ["O", "2i", 0.3917, 0.0643, 0.1525], ["O", "2i", 0.4575, 0.7575, 0.9047], ["Br", "2i", 0.2745, 0.0797, 0.618]]}}, "values": {"formation_energy_eV_per_atom": -0.204, "energy_above_hull_meV_per_atom": 273, "cohesive_energy_eV_per_atom": 4.93, "band_gap_eV": 3.23, "gap_is_direct": false, "least_direct_gap_eV": 3.27, "density_g_per_cm3": 1.72, "volume_Å3_per_atom": 9.8, "magnetic_order": "none", "covalent_groups_of_non_metals_per_formula_unit": {"C14H13BrO4": 1}, "dimensions_of_bonding": 0, "is_polar": false, "nearest_neighbours_Å": {"C–H": 1.08, "C–O": 1.21, "C–C": 1.33, "C–Br": 1.9}, "neighbours": {"C1 and C14": "2 O at 1.21 to 1.34 Å (124° apart) and 1 C at 1.49 to 1.50 Å", "C2": "4 C at 1.48 to 1.56 Å", "C3 and C6": "3 C at 1.33 to 1.48 Å", "C4, C7, C8, C9 and C10": "1 H at 1.08 to 1.09 Å and 2 C at 1.33 to 1.46 Å (C–C–C 119 to 125°)", "C5": "2 H at 1.08 and 1.09 Å (116° apart) and 2 C at 1.44 and 1.56 Å (C–C–C 59°)", "C11": "2 C at 1.39 Å (122° apart) and 1 Br at 1.90 Å", "C12 and C13": "3 H at 1.09 Å and 1 O at 1.44 to 1.45 Å", "H1, H2, H3, H4, H5, H6, H7, H8, H9, H10, H11, H12 and H13": "1 C at 1.08 to 1.09 Å", "O1 and O3": "1 C at 1.21 Å", "O2 and O4": "2 C at 1.34 to 1.45 Å (116° apart)", "Br": "1 C at 1.90 Å"}, "lowest_mixture_of_other_formulas": [{"formula": "(H3O)Br·3H2O", "space_group": "P2_1", "share_of_atoms": 0.438, "formation_energy_eV_per_atom": -0.999, "structure_is_from": "the Materials Project"}, {"formula": "C", "share_of_atoms": 0.406}, {"formula": "CH4", "space_group": "I-43m", "share_of_atoms": 0.156, "formation_energy_eV_per_atom": -0.258, "structure_is_from": "the Materials Project"}], "energy_above_that_mixture_meV_per_atom": 273}, "measured": ["Measured at an unlisted temperature: a = 7.928 Å, b = 7.997 Å, c = 12.261 Å, α = 83.53°, β = 78.84° and γ = 62.41° (Xu et al., Organic letters, 2006; COD 1506239). The relaxed volume is 7.2% smaller. In the measured cell, the relaxed fractional coordinates put every atom but H within 0.19 Å of its measured place, and every H within 0.37 Å. A measured place of H is often rough, above all where it was found with X-rays, which hardly see H and put it too near the atom that it is bonded to."], "notes_on_the_results": {"notes": ["DFT reaches this structure both by itself and after a learned potential has taken the relaxation's first steps. No distortion of lower symmetry was looked for, except any that an order of spins or orbitals brings, so the crystal may be unstable against one.", "Its volume ends 7% smaller than in the measured structure from which it began. The calculation leaves out thermal and zero-point expansion.", "The strongest bonds, judged by their lengths, form separate C₁₄H₁₃O₄Br groups, and the shortest contact between those is H–H at 2.25 Å. Between atoms other than H it is C–O at 3.04 Å.", "No moments survive from a start with parallel spins.", "The band gap is indirect, from a point near k = (−0.24, 0.19, 0.32) to the zone-boundary point k = (0.5, 0.5, 0.5). The least direct gap lies at the zone-boundary point k = (0.5, 0.5, 0.5). Here k is in the reciprocal axes of the conventional cell."]}, "run_times": {"relaxation_and_ground_state": ["The learned potential PET-MAD, first guess at the structure, which DFT may not use (64 atoms): 48 s on 4 vCPUs (AMD EPYC).", "r²SCAN+rVV10 single point, 2 runs (64 atoms, 18 k-points, spin-polarised): 11 to 12 s each on 16 vCPUs (AMD EPYC).", "r²SCAN+rVV10 relaxation, 4 runs (64 atoms): from 10 s (12 k-points, 3 steps) to 44 s (18 k-points, 16 steps) on 16 vCPUs (AMD EPYC), summing to 1.7 min.", "r²SCAN+rVV10 single point with band energies, 2 runs (64 atoms, 18 k-points): 19 s (bands at 38 k-points) and 29 s (bands at 96 k-points) on 16 vCPUs (AMD EPYC).", "Together these used 50 vCPU-minutes."]}}